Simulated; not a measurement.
{"formula": "Sr3Pt4Ge2", "space_group": "C2/m", "property": "plasma frequency and Fermi velocity", "method": {"name": "r²SCAN", "program": "The DFT code and BoltzTraP2 26.3.1", "known_error": "In our tests on 28 metals, its plasma frequencies missed the measured ones by 13% in the median and were mostly too high, most of all in the magnets Fe and FeSn, at 1.7 and 2.6 times the measured."}, "notes": ["BoltzTraP2 interpolated the bands from 2018 irreducible k-points. The sums over the Fermi surface are at 300 K, without spin–orbit coupling. The plasma frequency is Drude's, unscreened. All electrons are taken to have one mean free path λ, which isn't calculated. Correlations that make electrons heavier are left out."], "structure": {"cell": {"a": 11.527, "b": 4.301, "c": 9.147, "beta": 112.14}, "sites": [["Sr", "2a", 0, 0, 0], ["Sr", "4i", 0.3841, 0, 0.3071], ["Pt", "4i", 0.163, 0, 0.4279], ["Pt", "4i", 0.2777, 0, 0.9306], ["Ge", "4i", 0.3394, 0, 0.701]], "relaxed_in": "r²SCAN", "starting_structure": "a calculated one from the Alexandria database"}, "values": {"plasma_frequency_eV": 3.15, "rms_fermi_velocity_1e5_m_per_s": 4.69, "resistivity_times_mean_free_path_1e-16_ohm_m2": 25.9, "lowest_plasma_frequency_eV": 1.41, "highest_plasma_frequency_eV": 4.25, "resistivity_times_mean_free_path_along_best_axis_1e-16_ohm_m2": 15.4, "resistivity_times_mean_free_path_along_worst_axis_1e-16_ohm_m2": 84.7}, "ground_state": {"method": "r²SCAN", "program": "dft", "energy_above_hull_meV_per_atom": 77, "magnetic_order": "none"}, "notes_on_the_results": {"notes": ["The plasma frequency is 4.25 eV along b, 3.11 at 10° from c and 1.41 at 10° from the normal to the bc plane, with a root mean square of 3.15. On their own k-mesh, these sums have 0.40 states per eV and atom at the Fermi level.", "The resistivity times λ is 15.4 × 10⁻¹⁶ Ω m² along b, 25.5 at 11° from c and 84.7 at 11° from the normal to the bc plane, with a harmonic mean of 25.9."]}, "run_times": {"this_property": ["r²SCAN single point with band energies, 8 runs (9 atoms, 240 k-points): from 12 s (bands at 125 k-points) to 30 s (bands at 1,009 k-points) on 16 vCPUs (AMD EPYC), summing to 3.0 min.", "BoltzTraP2, band interpolation and Boltzmann transport, 4 runs (9 atoms, 5 bands): from 5 s (125 irreducible k-points) to 25 s (2,018 irreducible k-points) on 4 vCPUs (AMD EPYC), summing to 42 s.", "Together these used 51 vCPU-minutes."]}}